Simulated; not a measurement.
{"formula": "Sc2Mg3Zr3", "space_group": "Amm2", "property": "altermagnetism and spin splitting", "method": {"name": "r²SCAN", "program": "dft", "known_error": "Its classing of a given order agreed with a second analysis for all 137 antiferromagnets in our tests, so it is as sure as the calculated order and structure."}, "caution": "The crystal's structure or ground state is in some doubt; see the notes after the results.", "structure": {"cell": {"a": 5.066, "b": 6.291, "c": 11.618}, "sites": [["Sc", "2a", 0, 0, 0], ["Sc", "2b", 0.5, 0, 0.3405], ["Mg", "2a", 0, 0, 0.5031], ["Mg", "4e", 0.5, 0.2426, 0.0967], ["Zr", "2b", 0.5, 0, 0.8362], ["Zr", "4d", 0, 0.2404, 0.7592]], "relaxed_in": "r²SCAN", "starting_structure": "a calculated one from the Open Quantum Materials Database"}, "values": {"is_altermagnet": false, "largest_spin_moment_within_a_sphere_μB": 0.25}, "ground_state": {"method": "r²SCAN", "program": "dft", "energy_above_hull_meV_per_atom": 113, "magnetic_order": "antiferromagnetic", "kind_of_order_is_decided_in_this_method": false}, "notes_on_the_results": {"notes": ["In the calculated order, spins are opposed in all of the Zr2–Zr2 pairs at 3.03 Å and in half of the Sc1–Zr2 pairs at 3.18 Å. An element's sites are numbered as they come in the structure. The real crystal's pattern can be another.", "It isn't an altermagnet, since a translation takes one spin's atoms to the other's, which makes the two spins' bands the same at every k-point. None of the orders that were searched is one.", "The remaining notes are on the crystal's structure and ground state.", "The magnetic order is undecided, since the lowest states are too close to rank with confidence. Only some starts reach its moments, and DFT often gives such a metal moments that the real one lacks, so this one's may not be real."]}}